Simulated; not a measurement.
{"molecule": "MoCl4I", "what": "How tetrachloroiodomolybdenum ionises, takes up an electron and breaks into ions, in the gas", "formula": "Cl4IMo", "about": "Each species is calculated as one molecule in vacuum, in its lowest form found. Molecules are chosen to fill series, and some have never been made.", "series": ["The ions of MoCl4X, in the gas", "The ions of MoClₙI, in the gas", "The ions of MoCl₅₋ₙIₙ, in the gas", "Ions by the loss of Cl from MoCl4X, in the gas", "Ions by the loss of Cl from MoClₙI, in the gas", "Ions by the loss of X from MoCl4X, in the gas", "Ions by the loss of I from MoClₙI, in the gas"], "method": {"program": "PySCF 2.15.1, with density fitting. Our own code converges most of its orbitals, by direct minimisation, moves the atoms, and does some of its sums in a faster order.", "structures": "Relaxed in ωB97X-D3(BJ) and def2-TZVP (def2-SVP on C and H past 12 atoms), with core potentials beyond Kr, and with diffuse s and p functions for an anion. Differences of its forces gave the harmonic vibrations. Hirshfeld's charges and spins rest on spherical, spin-restricted Hartree–Fock atoms in their ground configurations, with fractional fillings.", "search": "A neutral's shapes, conformers and spins were searched with the learned potential OrbMol-v2, and then with DFT. Each ion was relaxed in its likely spins, first in def2-SVP, from the neutral's structure, from forms that the potential proposed and, with up to 8 atoms, from stretched and bent ones. It's the lowest form that any start reached, even if its bonds changed. Other isomers weren't searched for, and may lie lower. For MoCl4I⁺, a low form with other bonds that the search had passed over was then tried in ωB97M-V. Whatever its spin, such a further form is given only if, with the shared terms, it's over 0.05 eV below the first in ωB97M-V, and below it in another functional too.", "energies": "Differences of single points on those structures, with all electrons and scalar relativity (X2C), in x2c-TZVPPall with diffuse s, p and d functions (on H, x2c-TZVPall with a diffuse s). Each electronic state is the lowest found in ωB97X-D3(BJ), and the other methods start from it. Open shells are unrestricted, and so is a singlet where that was found to lower it. The main method is ωB97M-V, whose VV10 term is added after convergence, and B2GP-PLYP is a double hybrid. Each species has the spin that is lowest in ωB97M-V, unless all three other functionals put another lower. PBE0, and r²SCAN more so, tend to spread a hole or an extra electron too widely, which makes such ions too stable. An anion counts only if it holds its electron, in ωB97M-V and at its own structure, since the energy of one that doesn't depends on the basis.", "CCSD(T)": "On BHandHLYP's determinant of the same state, in x2c-QZVPPall with diffuse s to f functions (on H, x2c-TZVPPall with diffuse s and p). The empty orbitals are cut to the natural ones with fillings over about 10⁻⁴, and MP2 adds the rest. The valence is correlated, with the outer core of groups 1 to 12 and the filled d shell of groups 13 and 14. It isn't extrapolated to a complete basis.", "shared_terms": "Every method's value includes the same spin–orbit shift, from two-component X2C with Boettger's screening, in a split-valence basis, with 30% exact and 70% non-collinear Slater exchange, whose spin part is scaled where a transition metal's spin would otherwise change. In tests that scaling itself lowered a state by up to 0.14 eV (2% of an ionisation energy), and which states had it isn't recorded. The shift can also miss much of a degenerate level's lowering, which matters most in small radicals of heavy metals. Adiabatic values and thresholds are for 0 K, with the same unscaled zero-point energies. Vertical ones have none. An affinity is positive where the anion lies below the neutral.", "neutrals_whose_search_was_refined_in_PBE0-D3(BJ)_in_dft": ["MoCl4"]}, "checks_against_measurements": ["On 24 measured vertical ionisation energies of transition metals' compounds (d⁰ and d¹⁰ halides and oxides, metallocenes and two carbonyls), ωB97M-V is off by a mean of 0.22 eV (2.3%), which passes the limit of 5% that was set beforehand, as do its trends. It had no case like this one, so this counts as unchecked.", "On 23 measured adiabatic ionisation energies of transition metals' compounds (small oxides, carbonyls, Cp compounds and three monofluorides), ωB97M-V is off by a mean of 0.22 eV (2.9%), which passes the limit of 5% that was set beforehand, as do its trends. It had no case like this one, so this counts as unchecked.", "On 36 measured adiabatic electron affinities of transition metals' compounds (mostly oxides and carbonyls, with only two halides), ωB97M-V is off by a mean of 0.20 eV (9.8%), which passes the limit of 12% that was set beforehand, as do its trends. It had no case like this one, so this counts as unchecked.", "On 14 measured vertical detachment energies (two thirds of them of metal halides' closed-shell anions), ωB97M-V is off by a mean of 0.13 eV (2.7%), but that is too few to judge. It gave no value for 1 more. Its mean signed error is -2.0%, and its largest is 0.22 eV. Its differences between related molecules are 17% off, and 5 of the 5 that are clearly not zero have the right sign. The other methods' mean errors are PBE0-D3(BJ) 11.1% on 14, r²SCAN-D4 15.0% on 14, B2GP-PLYP-D3(BJ) 5.4% on 14, CCSD(T) 1.2% on 14.", "On 16 measured thresholds of dissociative ionisation (of halomethanes, three hydrides and three carbonyls), ωB97M-V is off by a mean of 0.25 eV (2.1%), which passes the limit of 3% that was set beforehand, as do its trends. It had no case like this one, so this counts as unchecked.", "Vertical affinities and the other thresholds have no check of their own."], "check_of_the_search": "120 of these molecules, of up to 25 atoms, were drawn at random and calculated again from other starts, with twice the search. Of 63 main-group ones, 59 kept their ionisation energies and adiabatic affinity within 0.05 eV (about 0.5% of an ionisation energy), and in 1 a value changed by over 0.2 eV or only one search found the ion. Of 57 with a transition metal, 54 kept their ionisation energies and adiabatic affinity within 0.05 eV (about 0.5% of an ionisation energy), and in none a value changed by over 0.2 eV or only one search found the ion.", "check_in_a_second_code": "Psi4 1.11 repeated ωB97M-V's single points for 56 small molecules drawn at random, from its own first guess and with no search for the electronic state. Of 99 adiabatic ionisation energies and affinities, 88 agree within 0.02 eV (about 0.2% of an ionisation energy, or 1% of an affinity), and 9 differ by over 0.1 eV. In 8 of those Psi4's total energies are the higher, as they would be if it stopped in a higher state. The median difference is 0.3 meV. ", "doubts": ["ωB97X-D3(BJ)'s bonds from iodine to heavy atoms are often 1 to 2% shorter than PBE0-D3(BJ)'s, and probably too short and stiff. We estimate that this lowers every method's vertical affinity and detachment energy by about 0.05 eV for each iodine, and by up to 0.3 eV (10 to 17%) in SnI4.", "Some of these results are doubtful; see the notes after them."], "ionisation": {"vertical_ionisation_energy": {"eV": {"ωB97M-V": 9.3, "PBE0-D3(BJ)": 8.96, "r²SCAN-D4": 8.61, "B2GP-PLYP-D3(BJ)": 8.53, "CCSD(T)": 8.85}, "agreement": "They agree on its sign, and span 0.77 eV (8% of ωB97M-V's).", "of_which_eV": {"spin–orbit": -0.01}}, "adiabatic_ionisation_energy": {"eV": {"ωB97M-V": 9.22, "PBE0-D3(BJ)": 8.91, "r²SCAN-D4": 8.65, "B2GP-PLYP-D3(BJ)": 8.53, "CCSD(T)": 8.85}, "agreement": "They agree on its sign, and span 0.69 eV (7% of ωB97M-V's).", "of_which_eV": {"zero-point": 0.02, "spin–orbit": 0.01}}, "the_ion's_relaxation_from_the_neutral's_structure_in_ωB97M-V_eV": -0.11, "the_orbital_that_is_emptied_in_ωB97M-V": {"percent_on": {"Mo 4d": 60, "Cl 3p": 28, "I 5p": 10}, "rms_radius_Å": 1.8, "without_that_electron_it_is_a": "singlet"}}, "attachment": {"vertical_electron_affinity": {"eV": {"ωB97M-V": 3.98, "PBE0-D3(BJ)": 3.7, "r²SCAN-D4": 3.44, "B2GP-PLYP-D3(BJ)": 3.52, "CCSD(T)": 3.75}, "agreement": "They agree on its sign, and span 0.54 eV (14% of ωB97M-V's).", "of_which_eV": {"spin–orbit": -0.03}}, "adiabatic_electron_affinity": {"eV": {"ωB97M-V": 4.42, "PBE0-D3(BJ)": 4.09, "r²SCAN-D4": 3.88, "B2GP-PLYP-D3(BJ)": 3.9, "CCSD(T)": 4.16}, "agreement": "They agree on its sign, and span 0.54 eV (12% of ωB97M-V's).", "of_which_eV": {"zero-point": 0.01, "spin–orbit": -0.04}}, "anion's_vertical_detachment_energy": {"eV": {"ωB97M-V": 4.53, "PBE0-D3(BJ)": 4.16, "r²SCAN-D4": 3.85, "B2GP-PLYP-D3(BJ)": 4.69, "CCSD(T)": 4.2}, "agreement": "They agree on its sign, and span 0.84 eV (19% of ωB97M-V's).", "of_which_eV": {"spin–orbit": -0.15}}, "the_ion's_relaxation_from_the_neutral's_structure_in_ωB97M-V_eV": -0.44, "the_extra_electron's_orbital_in_the_relaxed_anion_in_ωB97M-V": {"percent_on": {"Mo 4d": 60, "Cl 3p": 21, "I 5p": 16}, "rms_radius_Å": 1.9, "without_that_electron_it_is_a": "doublet"}}, "breaking": {"a_threshold_is": "The least energy that an electron has to bring, for two parts at rest in their lowest forms. An ion can appear later than that, since no barrier or rate of breaking is calculated, and attachment happens only at the molecule's resonances, which aren't calculated either. A negative threshold means that the step gives out energy. To break a bond into neutrals or an ion pair, an electron usually has to excite the molecule first, which can take several eV more than the energy given. Only the breaks that are listed were calculated, and another, such as one within a ligand or the loss of H2 or HX, may need less.", "breaks": [{"parts": [{"species": "MoCl3I", "name": "trichloroiodomolybdenum", "spins": {"MoCl3I": "triplet", "MoCl3I⁺": "doublet", "MoCl3I⁻": "quartet"}, "in_ωB97M-V_eV": {"adiabatic ionisation energy": 8.7, "adiabatic electron affinity": 3.03}}, {"species": "Cl", "name": "chlorine atom", "spins": {"Cl": "doublet", "Cl⁺": "triplet", "Cl⁻": "singlet"}, "in_ωB97M-V_eV": {"adiabatic ionisation energy": 12.99, "adiabatic electron affinity": 3.59}}], "thresholds": [{"bond dissociation energy at 0 K": "MoCl4I → MoCl3I + Cl", "eV": {"ωB97M-V": 1.73, "PBE0-D3(BJ)": 1.92, "r²SCAN-D4": 2.12, "B2GP-PLYP-D3(BJ)": 2.1, "CCSD(T)": 1.9}, "agreement": "They agree on its sign, and span 0.39 eV (23% of ωB97M-V's).", "of_which_eV": {"zero-point": -0.04, "spin–orbit": -0.01}}, {"dissociative ionisation": "e⁻ + MoCl4I → MoCl3I⁺ + Cl + 2 e⁻", "eV": {"ωB97M-V": 10.44, "PBE0-D3(BJ)": 10.41, "r²SCAN-D4": 10.43, "B2GP-PLYP-D3(BJ)": 10.32, "CCSD(T)": 10.35}, "agreement": "They agree on its sign, and span 0.12 eV (1% of ωB97M-V's).", "of_which_eV": {"zero-point": -0.03, "spin–orbit": -0.07}, "dissociation_energy_of_MoCl4I⁺_into_these_in_ωB97M-V_eV": 1.21}, {"dissociative ionisation": "e⁻ + MoCl4I → MoCl3I + Cl⁺ + 2 e⁻", "eV": {"ωB97M-V": 14.72, "PBE0-D3(BJ)": 14.89, "r²SCAN-D4": 15.14, "B2GP-PLYP-D3(BJ)": 14.99, "CCSD(T)": 14.8}, "agreement": "They agree on its sign, and span 0.42 eV (3% of ωB97M-V's).", "of_which_eV": {"zero-point": -0.04, "spin–orbit": 0.02}, "dissociation_energy_of_MoCl4I⁺_into_these_in_ωB97M-V_eV": 5.49}, {"dissociative attachment": "e⁻ + MoCl4I → MoCl3I⁻ + Cl", "eV": {"ωB97M-V": -1.29, "PBE0-D3(BJ)": -0.86, "r²SCAN-D4": -0.49, "B2GP-PLYP-D3(BJ)": -0.57, "CCSD(T)": -0.97}, "agreement": "They agree on its sign, and span 0.80 eV (62% of ωB97M-V's).", "of_which_eV": {"zero-point": -0.07, "spin–orbit": 0.01}, "dissociation_energy_of_MoCl4I⁻_into_these_in_ωB97M-V_eV": 3.12}, {"dissociative attachment": "e⁻ + MoCl4I → MoCl3I + Cl⁻", "eV": {"ωB97M-V": -1.85, "PBE0-D3(BJ)": -1.6, "r²SCAN-D4": -1.45, "B2GP-PLYP-D3(BJ)": -1.4, "CCSD(T)": -1.62}, "agreement": "They agree on its sign, and span 0.45 eV (24% of ωB97M-V's).", "of_which_eV": {"zero-point": -0.04, "spin–orbit": 0.03}, "dissociation_energy_of_MoCl4I⁻_into_these_in_ωB97M-V_eV": 2.56}, {"ion pair": "e⁻ + MoCl4I → MoCl3I⁺ + Cl⁻ + e⁻", "eV": {"ωB97M-V": 6.85, "PBE0-D3(BJ)": 6.89, "r²SCAN-D4": 6.86, "B2GP-PLYP-D3(BJ)": 6.81, "CCSD(T)": 6.83}, "agreement": "They agree on its sign, and span 0.08 eV (1% of ωB97M-V's).", "of_which_eV": {"zero-point": -0.03, "spin–orbit": -0.03}}]}, {"parts": [{"species": "MoCl4", "name": "molybdenum tetrachloride", "spins": {"MoCl4": "triplet", "MoCl4⁺": "doublet", "MoCl4⁻": "quartet"}, "in_ωB97M-V_eV": {"adiabatic ionisation energy": 8.97, "adiabatic electron affinity": 2.92}}, {"species": "I", "name": "iodine atom", "spins": {"I": "doublet", "I⁺": "triplet", "I⁻": "singlet"}, "in_ωB97M-V_eV": {"adiabatic ionisation energy": 10.32, "adiabatic electron affinity": 2.92}}], "thresholds": [{"bond dissociation energy at 0 K": "MoCl4I → MoCl4 + I", "eV": {"ωB97M-V": 0.34, "PBE0-D3(BJ)": 0.69, "r²SCAN-D4": 0.84, "B2GP-PLYP-D3(BJ)": 0.98, "CCSD(T)": 0.64}, "agreement": "They agree on its sign, and span 0.64 eV (188% of ωB97M-V's).", "of_which_eV": {"zero-point": -0.03, "spin–orbit": -0.24}}, {"dissociative ionisation": "e⁻ + MoCl4I → MoCl4⁺ + I + 2 e⁻", "eV": {"ωB97M-V": 9.32, "PBE0-D3(BJ)": 9.49, "r²SCAN-D4": 9.45, "B2GP-PLYP-D3(BJ)": 9.59, "CCSD(T)": 9.44}, "agreement": "They agree on its sign, and span 0.27 eV (3% of ωB97M-V's).", "of_which_eV": {"zero-point": -0.01, "spin–orbit": -0.24}, "dissociation_energy_of_MoCl4I⁺_into_these_in_ωB97M-V_eV": 0.09}, {"dissociative ionisation": "e⁻ + MoCl4I → MoCl4 + I⁺ + 2 e⁻", "eV": {"ωB97M-V": 10.67, "PBE0-D3(BJ)": 11.05, "r²SCAN-D4": 11.22, "B2GP-PLYP-D3(BJ)": 11.25, "CCSD(T)": 10.9}, "agreement": "They agree on its sign, and span 0.58 eV (5% of ωB97M-V's).", "of_which_eV": {"zero-point": -0.03, "spin–orbit": -0.45}, "dissociation_energy_of_MoCl4I⁺_into_these_in_ωB97M-V_eV": 1.44}, {"dissociative attachment": "e⁻ + MoCl4I → MoCl4⁻ + I", "eV": {"ωB97M-V": -2.58, "PBE0-D3(BJ)": -2.0, "r²SCAN-D4": -1.66, "B2GP-PLYP-D3(BJ)": -1.68, "CCSD(T)": -2.19}, "agreement": "They agree on its sign, and span 0.92 eV (36% of ωB97M-V's).", "of_which_eV": {"zero-point": -0.06, "spin–orbit": -0.24}, "dissociation_energy_of_MoCl4I⁻_into_these_in_ωB97M-V_eV": 1.84}, {"dissociative attachment": "e⁻ + MoCl4I → MoCl4 + I⁻", "eV": {"ωB97M-V": -2.58, "PBE0-D3(BJ)": -2.28, "r²SCAN-D4": -2.16, "B2GP-PLYP-D3(BJ)": -1.93, "CCSD(T)": -2.3}, "agreement": "They agree on its sign, and span 0.65 eV (25% of ωB97M-V's).", "of_which_eV": {"zero-point": -0.03, "spin–orbit": 0.06}, "dissociation_energy_of_MoCl4I⁻_into_these_in_ωB97M-V_eV": 1.84}, {"ion pair": "e⁻ + MoCl4I → MoCl4⁺ + I⁻ + e⁻", "eV": {"ωB97M-V": 6.39, "PBE0-D3(BJ)": 6.53, "r²SCAN-D4": 6.45, "B2GP-PLYP-D3(BJ)": 6.68, "CCSD(T)": 6.5}, "agreement": "They agree on its sign, and span 0.29 eV (5% of ωB97M-V's).", "of_which_eV": {"zero-point": -0.01, "spin–orbit": 0.06}}]}], "notes": ["In ωB97M-V the lowest dissociative ionisation here is e⁻ + MoCl4I → MoCl4⁺ + I + 2 e⁻, at 9.32 eV. It's the lowest in the other methods too.", "In ωB97M-V the lowest dissociative attachment here is e⁻ + MoCl4I → MoCl4 + I⁻, at -2.58 eV. It's the lowest in the other methods too."]}, "structures": [{"species": "MoCl4I", "spin": "doublet", "⟨S²⟩_in_ωB97M-V": 0.76, "starts_relaxed": {"by the learned potential": 16, "by DFT": 7}, "in_ωB97X-D3(BJ)": {"parts": [{"part": "Mo", "count": 1, "Hirshfeld_charge_e": 0.59, "Hirshfeld_spin": 0.8}, {"part": "Cl", "count": 2, "distances_Å": {"Mo–Cl": 2.214}, "Hirshfeld_charge_e": -0.1, "Hirshfeld_spin": 0.01}, {"part": "Cl", "count": 2, "distances_Å": {"Mo–Cl": 2.285}, "Hirshfeld_charge_e": -0.2, "Hirshfeld_spin": 0.08}, {"part": "I", "count": 1, "distances_Å": {"Mo–I": 2.541}, "Hirshfeld_charge_e": -0.02, "Hirshfeld_spin": 0.03}], "angles_degrees": {"Cl–Mo–Cl": [90, 91, 127, 178], "Cl–Mo–I": [89, 116, 117]}, "zero_point_energy_eV": 0.17, "harmonic_wavenumbers_cm⁻¹": "29 81 101 124 146 181 189 264 350 403 432 446", "atoms_Å": "Mo 0.000 0.000 0.000; Cl -1.332 -0.438 -1.713; Cl -0.940 -1.727 1.163; Cl 2.021 -0.807 0.368; Cl 0.874 1.773 -1.145; I -0.883 1.615 1.752"}}, {"species": "MoCl4I⁺", "spin": "singlet", "spins_relaxed": ["singlet", "triplet"], "electronic_energies_of_other_low_spins_over_this_one_eV": {"triplet": {"ωB97M-V": 0.0, "PBE0-D3(BJ)": 0.24, "r²SCAN-D4": 0.49, "B2GP-PLYP-D3(BJ)": 0.71}}, "starts_relaxed": {"by the learned potential": 40, "by DFT": 19}, "in_ωB97X-D3(BJ)": {"parts": [{"part": "Mo", "count": 1, "Hirshfeld_charge_e": 0.7}, {"part": "Cl", "count": 4, "distances_Å": {"Mo–Cl": 2.214}, "Hirshfeld_charge_e": 0.0}, {"part": "I", "count": 1, "distances_Å": {"Mo–I": 2.445}, "Hirshfeld_charge_e": 0.31}], "angles_degrees": {"Cl–Mo–Cl": [86, 150], "Cl–Mo–I": [105]}, "zero_point_energy_eV": 0.188, "harmonic_wavenumbers_cm⁻¹": "35 107 107 154 164 164 257 324 344 458 459 459", "atoms_Å": "Mo 0.000 0.000 0.000; Cl -1.962 0.058 -1.024; Cl -0.564 -2.041 0.644; Cl 2.095 -0.710 0.094; Cl 0.698 1.387 -1.578; I -0.292 1.393 1.988"}}, {"species": "MoCl4I⁻", "spin": "triplet", "⟨S²⟩_in_ωB97M-V": 2.01, "spins_relaxed": ["singlet", "triplet"], "electronic_energies_of_other_low_spins_over_this_one_eV": {"singlet": {"ωB97M-V": 0.36, "PBE0-D3(BJ)": 0.35, "r²SCAN-D4": 0.37, "B2GP-PLYP-D3(BJ)": 0.36, "note": "This is a mixture of spins (⟨S²⟩ is 1.00 in ωB97M-V), so the pure singlet's gap may differ much. It's probably about twice as large."}}, "starts_relaxed": {"by the learned potential": 40, "by DFT": 17}, "in_ωB97X-D3(BJ)": {"parts": [{"part": "Mo", "count": 1, "Hirshfeld_charge_e": 0.48, "Hirshfeld_spin": 1.64}, {"part": "Cl", "count": 3, "distances_Å": {"Mo–Cl": 2.26}, "Hirshfeld_charge_e": -0.23, "Hirshfeld_spin": 0.05}, {"part": "Cl", "count": 1, "distances_Å": {"Mo–Cl": 2.375}, "Hirshfeld_charge_e": -0.38, "Hirshfeld_spin": 0.11}, {"part": "I", "count": 1, "distances_Å": {"Mo–I": 2.716}, "Hirshfeld_charge_e": -0.4, "Hirshfeld_spin": 0.09}], "angles_degrees": {"Cl–Mo–Cl": [90, 120], "Cl–Mo–I": [90, 180]}, "zero_point_energy_eV": 0.158, "harmonic_wavenumbers_cm⁻¹": "67 69 121 123 137 150 151 190 320 375 425 425", "atoms_Å": "Mo 0.000 0.000 0.000; Cl -0.746 0.681 -2.021; Cl -1.117 0.578 1.877; Cl 1.874 -1.253 0.159; Cl -1.309 -1.974 -0.178; I 1.486 2.265 0.196"}}], "notes_on_the_results": {"doubts": ["ωB97M-V is 0.44 eV from CCSD(T) for the vertical ionisation energy (and over 0.35 eV for the adiabatic ionisation energy and 1 threshold), so the main value is unsure.", "CCSD(T) is unsure, since its triples move it by 0.91 eV for e⁻ + MoCl4I → MoCl4⁻ + I (and over 0.6 eV for the vertical ionisation energy and 4 more thresholds).", "The spin–orbit shift, which is only rough for a transition metal's ions, is 0.45 eV for e⁻ + MoCl4I → MoCl4 + I⁺ + 2 e⁻.", "The triplet of MoCl4I⁺ lies too close to its singlet to be sure of its spin.", "In the reference determinant of B2GP-PLYP-D3(BJ), MoCl4I at the anion's structure is a mixture of spins (⟨S²⟩ is 1.66, against 0.75 for a pure doublet), which makes B2GP-PLYP-D3(BJ) less sure.", "In B2GP-PLYP-D3(BJ), MoCl4I at the anion's structure slid away from the electronic state that it started in."]}, "run_times": ["search over shapes, conformers and spins, with the learned potential OrbMol-v2, 2 runs (5 to 6 atoms): 12 to 16 s each on 4 vCPUs (AMD EPYC).", "ωB97X-D3(BJ) relaxations of a neutral species, with its vibrations, and its single points in four functionals and with spin–orbit coupling, and its ions at that structure, its Hartree–Fock orbitals and its dipole in small fields, in PySCF, 3 runs (5 to 6 atoms): 1,168 to 2,787 s each on 8 vCPUs (AMD EPYC).", "CCSD(T) in a quadruple-zeta basis, in PySCF, 6 runs (6 atoms): 737 to 7,778 s each on 32 vCPUs (AMD EPYC, Intel Xeon).", "search over the ions' shapes, conformers and spins, with the learned potential OrbMol-v2, 3 runs (5 to 6 atoms): 22 to 47 s each on 4 vCPUs (AMD EPYC).", "ωB97X-D3(BJ) relaxations of a cation, with its vibrations, and its single points in four functionals and with spin–orbit coupling, in PySCF, 4 runs (5 to 6 atoms): 556 to 2,655 s each on 8 vCPUs (AMD EPYC, Intel Xeon).", "ωB97X-D3(BJ) relaxations of an anion, with its vibrations, and its single points in four functionals and with spin–orbit coupling, in PySCF, 3 runs (5 to 6 atoms): 1,162 to 3,829 s each on 8 vCPUs (AMD EPYC, Intel Xeon).", "CCSD(T) in a quadruple-zeta basis, in PySCF, 12 runs (5 atoms): 1,233 to 4,779 s each on 16 vCPUs (AMD EPYC, Intel Xeon).", "ωB97X-D3(BJ) relaxations of a neutral species, with its vibrations, and its single points in four functionals and with spin–orbit coupling, and its ions at that structure, its Hartree–Fock orbitals and its dipole in small fields, in PySCF, 2 runs (1 atoms): 20 to 43 s each on 4 vCPUs (AMD EPYC).", "CCSD(T) in a quadruple-zeta basis, in PySCF, 6 runs (1 atoms): 6 to 45 s each on 4 vCPUs (AMD EPYC).", "ωB97X-D3(BJ) relaxations of a cation, with its vibrations, and its single points in four functionals and with spin–orbit coupling, in PySCF, 2 runs (1 atoms): 14 to 61 s each on 4 vCPUs (AMD EPYC).", "ωB97X-D3(BJ) relaxations of an anion, with its vibrations, and its single points in four functionals and with spin–orbit coupling, in PySCF, 2 runs (1 atoms): 13 to 39 s each on 4 vCPUs (AMD EPYC)."]}